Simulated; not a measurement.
{"reaction": "Cu(nacnac)(SMe2) → Cu(nacnac) + Me2S", "what": "Loss of SMe2 from (dimethyl sulfide)(N,N'-dimethyl-2,4-pentanediiminato)copper as a neutral molecule, in the gas", "ligands": {"nacnac": "N,N'-dimethyl-2,4-pentanediiminato", "SMe2": "dimethyl sulfide"}, "about": "Each species is calculated as one uncharged molecule in vacuum, in its lowest form found, whatever its form in a real solid, liquid or vapour. Molecules are chosen to fill series, and some have never been made.", "series": ["Loss of L from Cu(nacnac)L as a neutral molecule, in the gas", "Loss of SMe2 from Cu(SMe2)Z as a neutral molecule, in the gas"], "method": {"program": "The DFT code, in Gaussian basis sets, with all electrons and scalar relativity (X2C).", "structures": "Shapes, conformers and spins were searched with the learned potential OrbMol-v2. The lowest few of each spin were then relaxed in PBE0-D3(BJ), which also gave the harmonic vibrations. That used x2c-TZVPPall on C and H, and the energies' basis on other atoms.", "energies": "Single points on those structures, each with a search for lower electronic states, in x2c-TZVPPall (quadruple zeta from K on) with added diffuse functions, and with no counterpoise correction. Open shells are unrestricted, and so is a singlet where that lowers it. Each species has the spin that is lowest in ωB97M-V, which is the main method. ωB97M(2) is a double hybrid. Its second-order term can fail badly for a partly filled d shell, above all in the first row.", "CCSD(T)": "On restricted Hartree–Fock orbitals, in x2c-TZVPPall, plus MP2's change on going to x2c-QZVPPall with added diffuse functions. Hf to Hg instead have cc-pwCVTZ-PP and cc-pwCVQZ-PP, with core potentials. The valence is correlated, with any shells just under it, and the rest is frozen. It isn't extrapolated to a complete basis.", "thermal_terms": "An ideal gas at 1 bar, of rigid rotors with PBE0-D3(BJ)'s unscaled harmonic vibrations. The entropy of modes under about 100 cm⁻¹ is damped by Grimme's formula. Only one conformer counts, so entropies and free energies of floppy molecules are rough. All the methods share these terms, and the spin–orbit shift.", "charges_and_bond_orders": "Intrinsic charges and spin populations come from the DFT code's own form of intrinsic atomic orbitals, and bond orders are Wiberg–Mayer indices in similar orbitals.", "spin_orbit_coupling": "Only degenerate radicals' first-order lowering is counted, from their PBE0 orbitals, or for a free atom from the DFT code's built-in PBE atom."}, "check_against_measurements": "On 25 measured binding enthalpies of neutral ligands (mostly CO on transition metals, and amines and ethers on group 13), ωB97M-V is off by a mean of 13 kJ/mol (12%), and misses the marks that were set beforehand. Its changes between like molecules are 52% off, and 23 of the 27 clear ones have the right sign. The other methods' mean errors are PBE0-D3(BJ) 14% (a miss), r²SCAN-D4 17% (a miss), ωB97M(2) 27% (a miss), CCSD(T) 9.9% on 18. CCSD(T)'s leaves out 2 cases with a free Cu atom or opposed spins, withheld by a rule made after this check showed that such values can be far off.", "check_of_the_search": "Of 139 random reactions that were searched again, with 2.5 times the effort and other random starts, 0 of 263 species and 2 of 32 saddles came out over 4 kJ/mol lower. The largest fall in a barrier was 41 kJ/mol (13%). The reaction enthalpies moved by a mean of 0.1 kJ/mol (0.04%). That leaves out 1 whose repeat hadn't ended.", "products_less_reactants": {"enthalpy_at_298_K_kJ_per_mol": {"ωB97M-V": 89.9, "PBE0-D3(BJ)": 97.9, "r²SCAN-D4": 111.3, "ωB97M(2)": 103.3, "CCSD(T)": 89.5}, "agreement": "The 5 values agree on its sign. They span 22 kJ/mol, or 24% of ωB97M-V's.", "its_parts_kJ_per_mol": {"ωB97M-V electronic energy": 95.2, "spin–orbit shift": 0.0, "PBE0-D3(BJ) zero-point energy": -3.8, "heating to 298 K": -1.5}, "PBE0-D3(BJ)_entropy_at_298_K_J_per_mol_K": 152, "ωB97M-V_Gibbs_energy_at_1_bar_kJ_per_mol": {"298 K": 45, "500 K": 11, "700 K": -21}, "D3(BJ)_dispersion's_part_of_PBE0's_value_kJ_per_mol": 17.9}, "the_broken_bond_in_PBE0-D3(BJ)": {"ligand": "SMe2", "distances_Å": {"Cu–S": 2.146}, "bond_order": 0.37, "relaxed_force_constant_N_per_m": 121, "ligand's_intrinsic_charge_e": 0.09, "ligand's_Bader_charge_e": 0.06, "electronic_energy_to_part_the_unrelaxed_fragments_kJ_per_mol": 130, "their_relaxation_afterwards_kJ_per_mol": {"the rest": -27, "the ligand": 0}}, "ceilings_on_the_rate": {"method": "A rough ceiling, as no path was searched: the equilibrium constant, times the rate at which the two products would rejoin if every collision of hard spheres 5 Å across did so, and at most kT/h. A barrier to rejoining, a change of spin or the need to line up makes the real rate lower, perhaps by powers of ten. It's the forward rate alone, in the high-pressure limit, so a small molecule at a reactor's pressure can be far slower, and a surface far faster. The rates aren't checked against measurements, and an error of 10 kJ/mol changes one 8-fold at 300 °C. The methods share their entropies, whose error can be tenfold too, and isn't in the spread.", "200 °C": {"log10_of_the_rate_per_s": {"ωB97M-V": 8.0, "PBE0-D3(BJ)": 7.1, "r²SCAN-D4": 5.6, "ωB97M(2)": 6.5, "CCSD(T)": 8.0}, "spread_across_methods_in_powers_of_ten": 2.4, "in_ωB97M-V": {"set_by": "the products' parting", "ΔH_kJ_per_mol": 87, "log10_of_the_prefactor_of_exp(−ΔH/RT)_per_s": 17.6}}, "300 °C": {"log10_of_the_rate_per_s": {"ωB97M-V": 9.8, "PBE0-D3(BJ)": 9.0, "r²SCAN-D4": 7.8, "ωB97M(2)": 8.5, "CCSD(T)": 9.8}, "spread_across_methods_in_powers_of_ten": 2.0, "in_ωB97M-V": {"set_by": "the products' parting", "ΔH_kJ_per_mol": 85, "log10_of_the_prefactor_of_exp(−ΔH/RT)_per_s": 17.5}}, "400 °C": {"log10_of_the_rate_per_s": {"ωB97M-V": 11.0, "PBE0-D3(BJ)": 10.4, "r²SCAN-D4": 9.3, "ωB97M(2)": 9.9, "CCSD(T)": 11.0}, "spread_across_methods_in_powers_of_ten": 1.7, "in_ωB97M-V": {"set_by": "the products' parting", "ΔH_kJ_per_mol": 84, "log10_of_the_prefactor_of_exp(−ΔH/RT)_per_s": 17.5}}}, "species": [{"species": "Cu(nacnac)(SMe2)", "name": "(dimethyl sulfide)(N,N'-dimethyl-2,4-pentanediiminato)copper", "formula": "C9H19CuN2S", "spin": "singlet", "starts_relaxed": {"by the learned potential": 48, "by DFT, until clearly higher": 2}, "in_PBE0-D3(BJ)": {"bonds_to_the_centre": [{"ligand": "nacnac", "count": 1, "binds": "by 2 of its 2 possible donor atoms", "distances_Å": {"Cu–N": [1.925, 1.928]}, "sum_of_those_bonds'_orders": 0.59, "ligand's_intrinsic_charge_e": -0.72}, {"ligand": "SMe2", "count": 1, "distances_Å": {"Cu–S": 2.146}, "bond_order": 0.37, "relaxed_force_constant_N_per_m": 121, "ligand's_intrinsic_charge_e": 0.09}], "angles_degrees": {"N–Cu–N": [102], "N–Cu–S": [127, 131]}, "centre's_charge_e": {"intrinsic": 0.63, "Bader": 0.56}, "dipole_moment_D": 3.23, "highest_filled_level_eV": -4.77, "orbital_gap_eV": 4.41, "zero_point_energy_kJ_per_mol": 711.3, "entropy_at_298_K_J_per_mol_K": 570, "strongest_harmonic_infrared_bands_[cm⁻¹,km/mol]": [[1421, 193], [1541, 397], [1579, 264], [1613, 252], [2990, 217]], "atoms_Å": "Cu 0.000 0.000 0.000; C 1.059 -0.636 4.053; C 0.952 -0.109 2.646; N 0.106 -0.673 1.804; C -0.694 -1.778 2.283; C 1.784 0.979 2.334; C 1.917 1.710 1.143; C 2.903 2.849 1.177; N 1.250 1.464 0.031; C 1.493 2.319 -1.110; H 1.307 -1.700 4.057; H 0.110 -0.531 4.584; H 1.823 -0.102 4.613; H -0.091 -2.663 2.523; H -1.273 -1.527 3.180; H -1.407 -2.066 1.512; H 2.415 1.315 3.146; H 3.688 2.713 0.429; H 3.372 2.930 2.155; H 2.412 3.799 0.952; H 2.540 2.302 -1.438; H 1.232 3.367 -0.917; H 0.885 1.982 -1.947; C -1.052 -2.558 -1.650; S -1.230 -0.766 -1.584; C -0.556 -0.373 -3.209; H -1.630 -2.958 -2.483; H -0.005 -2.839 -1.747; H -1.443 -2.955 -0.715; H -0.641 0.704 -3.339; H 0.492 -0.662 -3.276; H -1.138 -0.874 -3.983"}}, {"species": "Cu(nacnac)", "name": "(N,N'-dimethyl-2,4-pentanediiminato)copper", "formula": "C7H13CuN2", "spin": "singlet", "spins_tried": ["singlet", "triplet"], "starts_relaxed": {"by the learned potential": 30, "by DFT, until clearly higher": 2}, "in_PBE0-D3(BJ)": {"bonds_to_the_centre": [{"ligand": "nacnac", "count": 1, "binds": "by 2 of its 2 possible donor atoms", "distances_Å": {"Cu–N": [1.844, 1.844]}, "sum_of_those_bonds'_orders": 0.78, "ligand's_intrinsic_charge_e": -0.63}], "angles_degrees": {"N–Cu–N": [121]}, "centre's_charge_e": {"intrinsic": 0.63, "Bader": 0.57}, "dipole_moment_D": 0.06, "highest_filled_level_eV": -5.25, "orbital_gap_eV": 4.65, "zero_point_energy_kJ_per_mol": 508.7, "entropy_at_298_K_J_per_mol_K": 439, "strongest_harmonic_infrared_bands_[cm⁻¹,km/mol]": [[1423, 343], [1466, 114], [1525, 462], [1578, 174], [3004, 186]], "atoms_Å": "Cu 0.000 0.000 0.000; C 2.322 -3.266 -0.296; C 1.649 -1.921 -0.370; N 0.532 -1.735 0.327; C 0.001 -2.812 1.128; C 2.284 -0.961 -1.193; C 2.008 0.382 -1.539; C 2.992 1.030 -2.477; N 0.975 1.101 -1.113; C 0.823 2.468 -1.553; H 3.222 -3.290 -0.906; H 2.598 -3.509 0.734; H 1.652 -4.058 -0.639; H -0.253 -3.693 0.528; H -0.909 -2.476 1.620; H 0.700 -3.136 1.908; H 3.182 -1.339 -1.662; H 3.786 0.341 -2.751; H 2.496 1.366 -3.391; H 3.444 1.914 -2.019; H 0.716 2.547 -2.641; H -0.072 2.892 -1.103; H 1.672 3.097 -1.261"}}, {"species": "Me2S", "name": "dimethyl sulfide", "formula": "C2H6S", "smiles": "CSC", "spin": "singlet"}], "run_times": ["search over shapes, conformers and spins, with the learned potential OrbMol-v2, 3 runs (9 to 32 atoms): 14 to 124 s each on 4 vCPUs (AMD EPYC, Intel Xeon).", "PBE0-D3(BJ) relaxations and vibrations, in the DFT code (32 atoms): 410 s on 16 vCPUs (AMD EPYC).", "single points in four functionals, with PBE0's charges and bond orders, in the DFT code (32 atoms): 222 s on 16 vCPUs (AMD EPYC).", "PBE0-D3(BJ) relaxations and vibrations, in the DFT code (23 atoms): 264 s on 8 vCPUs (AMD EPYC).", "single points in four functionals, with PBE0's charges and bond orders, in the DFT code (23 atoms): 168 s on 8 vCPUs (AMD EPYC).", "PBE0-D3(BJ) relaxations and vibrations, in the DFT code (9 atoms): 12 s on 4 vCPUs (AMD EPYC).", "single points in four functionals, with PBE0's charges and bond orders, in the DFT code (9 atoms): 29 s on 4 vCPUs (AMD EPYC).", "CCSD(T) in a triple-zeta basis, and MP2 in a quadruple-zeta one, in the DFT code, 2 runs (23 to 32 atoms): 33 to 74 s each on one H200.", "CCSD(T) in a triple-zeta basis, and MP2 in a quadruple-zeta one, in the DFT code (9 atoms): 10 s on 8 vCPUs (AMD EPYC).", "PBE0-D3(BJ) single points of the two unrelaxed fragments, in the DFT code (23 atoms): 43 s on 8 vCPUs (AMD EPYC)."]}